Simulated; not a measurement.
{"material": "Yb on AlGaSb₂(110)", "family": "semiconductors under one contact", "design": {"semiconductor": "AlGaSb2", "face": "(110)", "contact": "Yb"}, "name": "Yb on AlGaSb₂(110)", "semiconductor": "AlGaSb2", "semiconductor_face": "(110)", "contact": "Yb", "contact_structure": "fcc", "contact_space_group": "Fm-3m", "spin": "none, so any magnetic order is left out", "terminating_element": null, "segregated_element": null, "method": "Periodic cells of alternating semiconductor and contact, each with two interfaces and its own orientation of the contact, which takes the strain. The learned potential PET-MAD chose each cell's endings and arrangement. Our DFT code then relaxed all but the semiconductor's middle in r²SCAN (PAW, 480 eV). A barrier joins r²SCAN's Fermi level to the bulk's HSE06 band edges through the electrostatic potential in that middle, with spin–orbit coupling in the valence edge. It and the interface energy are means of the cell's two interfaces. The interface energy is against the bulk semiconductor and the strained contact, whose strain energy is r²SCAN's, at the chemical potentials given, which are in the middle of any range that is left free, and against the pure element for any added atoms. What any stress in that crystal adds to their difference is taken out. The comparison with measurements doesn't test that strain energy. The interface energy with no reservoir has each cell at the potentials that favour it least, of those that the two crystals allow with the difference between the two mixed elements held as given. A relaxation has settled once its forces are under 0.12 eV/Å and the next step promises under 0.03 eV, or once they are under 0.35 eV/Å and two steps have gained under 0.03 eV.", "check_against_measurements": {"summary": "The calculated electron barriers were compared with 84 published values, for cleanly laid metals and a few silicides on 16 semiconductors, and their difference between two semiconductors under one contact was 0.42 eV off (root mean square), or 0.38 eV without two partly finished cases. Diamond, SiC, GaN and ZnO were then set aside, as their barriers had been 0.6 to 1.2 eV off in separate checks of changing the contact, and on the other eleven it was 0.30 eV off, against 0.58 eV for predicting none, with barriers that were 0.16 eV too low on average, and nearly 0.4 eV on ZnS, ZnTe and CdTe. The difference between two contacts on one III–V crystal was worse than predicting none, and so was that between two nitrides or other such compounds on Si or Ge. On Ge, counting a later comparison, six of the seven contacts that were calculated under 0.35 eV measure 0.49 to 0.60. The ordered alloys, InAs, GaSb, AlSb, AlP, BP, BAs, BeTe, CdSe, the polar faces of CdS, compound contacts on any of these but Si and Ge, hole barriers, interface energies and the effect of changing the face are unchecked.", "properties": {"electron barrier": {"bar": "missed, with an error in a change of 0.42 eV, against a bar of 0.40 and 1.50 for predicting no change, once two partly finished cases are counted", "least_change_taken_as_resolved": "0.45 eV"}}, "failed": {"a barrier's change between two contacts on one III–V crystal": "an error in a change of 0.22 eV, against a bar of 0.40 and 0.17 for predicting no change", "a barrier's change between two nitrides or other such compounds on Si or Ge": "an error in a change of 0.36 eV, against a bar of 0.40 and 0.26 for predicting no change"}}, "notes": ["every interface is clean and at 0 K; the search lets the outer 3 to 4 Å of each crystal mix, which for a reactive metal can take up most or all of the contact, as that may be only 11 Å thick", "the search is short and can miss the lowest arrangement, and the barriers have no image lowering or band bending", "the k-mesh is shifted to leave out the zone's centre, so states at a band's very edge aren't sampled; a negative barrier means that the Fermi level lies in the band, and its size is rough", "VASP supplied the band edges' small steps from the k-mesh to the true extrema, and the spin–orbit shift", "the two mixed elements' chemical potentials differ as the energies of formation of AlSb and GaSb do, or as nearly as the contact allows", "AlGaSb₂ is an ordered crystal, which stands for the alloy with equal parts", "a parent compound's calculated gap is 0.2 to 0.4 eV too narrow, so this crystal's is probably narrower than the real alloy's"], "caution": "Some of these results are doubtful; see the notes after them.", "electron_barrier_eV": 0.33, "hole_barrier_eV": 0.52, "hse06_band_gap_eV": 0.85, "interface_energy_J_per_m2": -2.26, "interface_energy_with_no_reservoir_J_per_m2": -2.16, "values_are": "means over the cells", "cells_without_a_result": 0, "barrier_standard_error_eV": 0.18, "barrier_standard_error_is": "from the difference between a cell's two interfaces", "chemical_potentials_against_the_elements_eV": {"Al": -0.3, "Ga": -0.23, "Sb": -0.23, "Yb": 0.0}, "cells": [{"contact_face": "(110)", "contact_strains_percent": [-3.2, -3.4], "area_angstrom2": 53.6, "formula": "Al12Ga12Sb27Yb23", "electron_barrier_eV": 0.33, "hole_barrier_eV": 0.52, "interface_energy_J_per_m2": -2.26, "rough_electron_barriers_at_the_semiconductors_upper_and_lower_faces_from_the_field_in_its_middle_eV": [0.52, 0.15], "k_mesh": [4, 4, 1], "largest_force_eV_per_angstrom": 0.064, "relaxation_settled": true, "thickest_mixed_layer_angstrom": 9.0, "contact_atoms": 23, "contact_atoms_over_3.6_angstrom_from_the_semiconductors": 1, "structure_from_the_learned_potential": {"lattice_angstrom": [[0.0, 6.152, 0.0], [-8.716, 0.0, 0.0], [2.305, 0.355, 44.194]], "species": ["Yb", "Yb", "Yb", "Ga", "Sb", "Sb", "Yb", "Ga", "Sb", "Yb", "Yb", "Al", "Sb", "Al", "Sb", "Sb", "Ga", "Sb", "Ga", "Sb", "Al", "Sb", "Al", "Ga", "Sb", "Ga", "Sb", "Sb", "Al", "Sb", "Al", "Ga", "Sb", "Ga", "Sb", "Sb", "Al", "Sb", "Al", "Ga", "Sb", "Ga", "Sb", "Sb", "Al", "Al", "Sb", "Ga", "Sb", "Sb", "Yb", "Yb", "Al", "Al", "Ga", "Yb", "Sb", "Yb", "Yb", "Yb", "Sb", "Sb", "Yb", "Yb", "Sb", "Yb", "Yb", "Yb", "Yb", "Yb", "Yb", "Yb", "Yb", "Yb"], "cartesian_positions_angstrom": [[0.002, 3.463, -17.048], [-5.626, 5.256, -14.858], [-2.861, 1.695, -15.154], [-2.594, 4.779, -15.81], [-0.158, 5.85, -14.79], [-5.984, 2.241, -15.687], [-8.289, 2.743, -13.23], [-5.309, 3.464, -12.243], [-2.941, 1.964, -12.024], [-2.443, 5.083, -12.475], [-6.06, 0.329, -11.272], [-6.602, 3.17, -9.9], [-8.759, 4.782, -10.075], [-2.13, 3.045, -9.707], [-4.288, 4.586, -9.576], [-6.603, 1.563, -7.704], [-8.703, 6.069, -7.678], [-2.124, 1.495, -7.583], [-4.389, 0.105, -7.541], [-4.358, 4.62, -5.448], [-6.537, 3.076, -5.448], [0.0, 4.62, -5.448], [-2.179, 3.076, -5.448], [-4.358, 0.0, -3.269], [-6.537, 1.532, -3.269], [0.0, 0.0, -3.269], [-2.179, 1.532, -3.269], [-4.358, 4.62, -1.09], [-6.537, 3.076, -1.09], [0.0, 4.62, -1.09], [-2.179, 3.076, -1.09], [-4.358, 0.0, 1.09], [-6.537, 1.532, 1.09], [0.0, 0.0, 1.09], [-2.179, 1.532, 1.09], [-4.358, 4.62, 3.269], [-6.537, 3.076, 3.269], [0.0, 4.62, 3.269], [-2.179, 3.076, 3.269], [-4.358, 0.0, 5.448], [-6.537, 1.532, 5.448], [0.0, 0.0, 5.448], [-2.179, 1.532, 5.448], [-4.355, 4.598, 7.535], [-2.206, 3.099, 7.592], [-6.521, 3.1, 7.62], [-0.011, 4.693, 7.742], [-0.01, 0.261, 9.914], [-6.325, 1.657, 9.933], [-2.388, 1.746, 9.951], [-4.463, 5.401, 10.464], [-8.565, 3.45, 11.032], [-1.618, 5.877, 11.964], [-2.943, 3.374, 12.258], [-5.571, 3.189, 12.495], [-7.19, 0.218, 12.815], [-1.052, 1.867, 13.752], [-4.056, 0.928, 14.382], [-1.339, 4.748, 15.05], [-6.628, 3.208, 15.371], [-7.159, 6.206, 16.138], [-3.755, 3.395, 16.863], [-1.061, 1.647, 17.117], [-4.623, 6.489, 18.122], [-9.069, 1.694, 20.156], [-6.27, 0.843, 21.714], [-3.248, 3.536, 20.084], [-7.959, -1.445, 19.055], [-4.878, 3.885, 23.555], [-2.389, 0.63, 22.488], [-8.696, 3.757, 22.77], [-4.276, 0.813, 25.855], [-1.874, 3.885, 26.038], [-8.201, 0.662, 25.41]]}, "structure_relaxed_in_r2scan": {"lattice_angstrom": [[0.0, 6.152, 0.0], [-8.716, 0.0, 0.0], [2.151, 0.662, 42.107]], "species": ["Yb", "Yb", "Yb", "Ga", "Sb", "Sb", "Yb", "Ga", "Sb", "Yb", "Yb", "Al", "Sb", "Al", "Sb", "Sb", "Ga", "Sb", "Ga", "Sb", "Al", "Sb", "Al", "Ga", "Sb", "Ga", "Sb", "Sb", "Al", "Sb", "Al", "Ga", "Sb", "Ga", "Sb", "Sb", "Al", "Sb", "Al", "Ga", "Sb", "Ga", "Sb", "Sb", "Al", "Al", "Sb", "Ga", "Sb", "Sb", "Yb", "Yb", "Al", "Al", "Ga", "Yb", "Sb", "Yb", "Yb", "Yb", "Sb", "Sb", "Yb", "Yb", "Sb", "Yb", "Yb", "Yb", "Yb", "Yb", "Yb", "Yb", "Yb", "Yb"], "cartesian_positions_angstrom": [[-0.032, 3.18, -16.574], [-5.666, 4.982, -14.891], [-2.921, 1.438, -14.858], [-2.634, 4.454, -15.366], [-0.204, 5.793, -14.705], [-6.032, 1.935, -14.951], [-8.439, 2.739, -12.926], [-5.282, 3.379, -12.409], [-2.944, 1.873, -11.872], [-2.478, 5.001, -12.324], [-5.928, 0.275, -11.629], [-6.56, 3.059, -10.032], [-8.722, 4.761, -10.112], [-2.186, 3.123, -9.648], [-4.358, 4.673, -9.649], [-6.59, 1.592, -7.72], [-8.679, 6.076, -7.699], [-2.126, 1.489, -7.587], [-4.399, 0.096, -7.551], [-4.358, 4.62, -5.448], [-6.537, 3.076, -5.448], [0.0, 4.62, -5.448], [-2.179, 3.076, -5.448], [-4.358, 0.0, -3.269], [-6.537, 1.532, -3.269], [0.0, 0.0, -3.269], [-2.179, 1.532, -3.269], [-4.358, 4.62, -1.09], [-6.537, 3.076, -1.09], [0.0, 4.62, -1.09], [-2.179, 3.076, -1.09], [-4.358, 0.0, 1.09], [-6.537, 1.532, 1.09], [0.0, 0.0, 1.09], [-2.179, 1.532, 1.09], [-4.358, 4.62, 3.269], [-6.537, 3.076, 3.269], [0.0, 4.62, 3.269], [-2.179, 3.076, 3.269], [-4.358, 0.0, 5.448], [-6.537, 1.532, 5.448], [0.0, 0.0, 5.448], [-2.179, 1.532, 5.448], [-4.392, 4.666, 7.631], [-2.218, 3.167, 7.57], [-6.515, 3.064, 7.68], [0.006, 4.704, 7.765], [-0.086, 0.148, 10.092], [-6.323, 1.564, 9.978], [-2.307, 1.594, 9.709], [-4.264, 5.504, 10.557], [-8.617, 3.381, 10.887], [-1.546, 5.515, 12.394], [-2.927, 3.114, 11.961], [-5.557, 3.092, 12.37], [-7.258, 0.153, 12.755], [-0.972, 2.082, 13.56], [-3.949, 1.024, 14.194], [-1.531, 4.592, 15.342], [-6.779, 3.072, 15.143], [-7.1, 6.092, 15.898], [-3.979, 2.936, 16.71], [-1.061, 1.527, 16.734], [-4.414, 6.026, 17.62], [-8.757, 1.893, 19.6], [-6.144, 0.972, 21.044], [-2.791, 3.435, 19.56], [-8.093, -1.207, 18.662], [-4.869, 4.084, 22.374], [-2.207, 0.58, 21.666], [-8.418, 3.697, 22.142], [-4.663, 0.983, 24.444], [-2.151, 3.87, 24.579], [-8.28, 0.595, 24.26]]}}], "notes_on_the_results": {"notes": ["in cell 1 the two interfaces together are rich in the semiconductor's anions, as the search could choose among a face's endings and add atoms; a real contact with fewer to draw on could have another barrier", "Yb's 4f shell is in the valence; the metal's lattice, and so the strain energy that the interface energy rests on, depends on how that shell is treated", "a thin film of so reactive a metal may not keep the strain whose energy is taken out of the interface energy, and that strain energy is worth about 0.04 J/m², or 2% of the interface energy", "in its cell the two crystals have mixed, so the interface isn't abrupt: the barrier there is that of the mixed layer found, and not of the contact's own crystal and face, and the interface energy includes the heat of that reaction, as far as this thin cell and short search let it go", "the search could add or remove atoms at the chemical potentials given, as if from a reservoir, and the interface energy includes what that gained; had the two crystals been their only source, with pure elements left over or the alloy's proportions shifted, the same cells would give −2.16 J/m², or less if those elements reacted in turn", "in cell 1 the thin contact has sheared, changed its structure or lost its order, as most atoms in its middle have left its crystal's sites, and the interface energy includes what that gained", "the learned potential has this contact's own cell up to 9% from r²SCAN's, so its choice of cells is less sure"]}, "run_times": ["structure search with the learned potential PET-MAD, 3 runs (74 to 110 atoms): 491 to 522 s each on 16 vCPUs (AMD EPYC).", "r²SCAN relaxation in our DFT code (74 atoms): 1,046 s on 16 vCPUs (AMD EPYC).", "r²SCAN single point in our DFT code (74 atoms): 491 s on 16 vCPUs (AMD EPYC).", "r²SCAN relaxation of the bulk contact, strained and unstrained, in our DFT code (1 atoms): 20 s on 4 vCPUs (AMD EPYC)."]}